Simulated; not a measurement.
{"film": "amorphous Nb₂O₅", "guest": "Ir", "charge": "+3", "method": "Plane-wave PAW DFT in our DFT code, at Γ, in fixed periodic cells with one added atom of the guest. Many starts were proposed by a learned potential, and r²SCAN found every structure here, with a cutoff of 330 eV, coarse grids and a held total spin. Energies are single points at those structures, with a free spin and the program's search for lower electronic states, in r²SCAN, r²SCAN+rVV10 and PBEsol at 570 eV, and in HSE06 and DD-PBE0 at 510 eV. (The cutoffs are smooth, and the program's warnings quote their upper ends, 10% higher.) Another method may prefer another site, spin or path than r²SCAN's. DD-PBE0 is PBE0 with 1/ε∞ of exact exchange, here 0.21. A full shell with a wide gap was tested for a magnetic state only in r²SCAN. There is no spin–orbit coupling, and no thermal or zero-point term. A cell's highest filled and lowest empty Kohn–Sham levels are given where they lie at the guest, shifted for its images, which can put them outside the gap.", "cells": "The film is modelled by 6 periodic cells, with no surface, which were chosen from 8 for a low energy and a wide gap. First the learned potential PET-MAD-S 1.6 quenched them from the melt at a median rate of about 60 K/ps, with springs to keep hot anions from pairing. r²SCAN, in an earlier build of our DFT code, then aged each by keeping whichever of over 100 local disturbances lowered it, and r²SCAN+rVV10 relaxed it to zero stress. This record uses 2 of them.", "check_against_measurements": "This film and charge haven't been checked. In the method's main check, which it missed, singly charged ions' barriers in SiO₂ and As₂Se₃ were about a quarter too low. Six looser comparisons were from 56% too low to 31% too high, and four disputed or doubtful measurements were missed by factors of 2 to 9.", "known_errors": "Cells' barriers scatter by a median 21% of their mean. A missed chain leaves a barrier too high, and a missed site too low. Searched twice as hard from another seed, 11 barriers under 2.8 eV moved by a mean of 7% (37% at worst). Higher ones are usually too high: 11 moved by a mean of 12% (39% at worst), mostly downwards. The RPA, at r²SCAN's structures, differed from 113 full shells' barriers by a mean of 4%, and VASP's r²SCAN from 14 barriers by 1%. In cells four times as large, 9 barriers at charge +1 moved by a mean of 1.4%, and 3 other saddles weren't found again. Real films have rarer and deeper traps, and other defects, than a few small cells do.", "film_alone": {"atoms_in_a_cell": {"Nb": 30, "O": 75}, "density_g_per_cm3": 4.68, "r²SCAN_permittivity_at_Γ_as_a_median_of_three_cells": {"static": 28.26, "optical": 4.8}, "gap_at_Γ_eV": {"r²SCAN": 3.12, "r²SCAN+rVV10": 3.12, "PBEsol": 2.72, "HSE06": 4.12, "DD-PBE0": 4.53}}, "definitions": "A cell's barrier is the highest top on the lowest chain of hops found that takes the guest from its lowest site to a site at least 10 Å away, and counts from the lowest site. The search, in r²SCAN, pulled the guest from the low sites in many directions, ran elastic bands between some of them, converged the saddles that mattered, and relaxed to both sides of each. The other methods were run only at the first site and r²SCAN's one or two highest tops, so they can miss their own highest. It's that atom's own barrier, with no field and no other defect. The charge is the whole cell's, and the barrier has no correction for its images. The film's strain energy is that of its atoms as they stand, with the guest taken away, over the untouched film. Its lasting change compares the last site with the first, each emptied and relaxed. Two of the film's atoms count as bonded up to 0.33 Å over their covalent radii's sum, unless both are Si, Ge, B or P and they share two or more N, O or C neighbours. A bond is listed as broken or made only if their distance also changes by over 0.5 Å, and a metal's contacts with metals, Si or Ge aren't listed.", "this_charge's_mean_energy_over_the_stablest_at_mid-gap_eV": {"r²SCAN": 0.0, "HSE06": 0.0}, "methods_spread_percent_of_r²SCAN's": 10, "methods_agree_on_the_cells'_order": true, "by_cell": {"cell 1": {"search": "367 pulls and 22 bands met 303 sites and 34 converged saddles, in 17,845 force calls, of which the last 5,806 gained little or nothing.", "r²SCAN": {"lowest_site": {"film's_bonds_changed": {"broken": {"Nb–O": 2}, "made": {"Nb–O": 1}}, "neighbours_Å": "O 1.95, O 2.00, O 2.02, O 2.03, O 2.06, O 2.07, Nb 2.62", "guest's_Bader_charge_e": 1.51, "cell's_moment_μB": 0, "highest_filled_level": {"over_the_film's_valence_edge_eV": 0.69, "share_on_the_guest": 0.51}, "film's_strain_energy_eV": 4.02, "atoms_within_3.6_Å_of_the_guest_xyz": "O -1.53 1.08 -0.55; O -0.71 -1.74 -0.69; O 0.97 0.54 -1.69; O 0.67 1.82 0.62; O -0.98 -0.66 1.69; O 1.61 -1.22 0.46; Nb 0.05 -2.33 1.20; Nb 2.22 0.85 1.42; Nb -1.13 2.84 0.32; O -1.39 1.80 2.26; Nb 2.82 -0.71 -1.42; O 3.27 0.64 -0.11; O -3.18 -0.82 -0.82; Nb 0.24 1.62 -3.05; O 1.50 0.32 3.11; O 1.69 -1.80 -2.58"}, "highest_top": {"distance_from_the_lowest_site_Å": 9.6, "film's_bonds_changed_since_then": {"broken": {"Nb–O": 2}, "made": {"Nb–O": 3}}, "neighbours_Å": "O 1.96, O 2.05, O 2.06, O 2.06, O 2.12, O 2.41", "guest's_Bader_charge_e": 1.46, "cell's_moment_μB": 0, "highest_filled_level": {"over_the_film's_valence_edge_eV": 1.37, "share_on_the_guest": 0.56}, "lowest_empty_level": {"over_the_film's_valence_edge_eV": 2.53, "share_on_the_guest": 0.35}, "film's_strain_energy_eV": 4.87, "atoms_within_3.6_Å_of_the_guest_xyz": "O 0.79 -1.77 0.23; O -1.60 0.86 -0.94; O 1.55 -0.06 -1.35; O 1.62 0.43 1.20; O -1.54 -1.01 1.06; O 0.21 2.37 0.35; Nb 2.76 -0.88 0.18; Nb -2.99 -0.44 0.02; Nb -0.87 2.69 -1.38; Nb -0.20 -2.68 1.70; O -2.38 -1.41 -1.59; O 0.52 -1.37 2.84; Nb 1.79 2.40 1.33; O 0.91 2.32 -2.13; O -0.44 -0.44 -3.47"}, "hops": [{"top_eV": 2.85, "neighbours_at_the_top_Å": "O 1.99, O 1.99, O 2.02, O 2.07, O 2.13, O 2.40, O 2.64", "next_site_eV": 0.3, "neighbours_there_Å": "O 1.98, O 2.02, O 2.02, O 2.02, O 2.05, O 2.08", "guest_moves_Å": 1.6, "film's_largest_move_Å": 0.8}, {"top_eV": 2.64, "neighbours_at_the_top_Å": "O 1.91, O 2.00, O 2.05, O 2.07, O 2.10, O 2.66", "next_site_eV": 1.39, "neighbours_there_Å": "O 1.96, O 2.01, O 2.01, O 2.02, O 2.04, O 2.12", "guest_moves_Å": 2.0, "film's_largest_move_Å": 1.3, "lesser_sites_passed": 4}, {"top_eV": 2.75, "neighbours_at_the_top_Å": "O 1.94, O 1.98, O 1.98, O 2.13, O 2.22, O 2.62", "next_site_eV": 1.38, "neighbours_there_Å": "O 1.97, O 1.98, O 2.00, O 2.01, O 2.06", "guest_moves_Å": 3.4, "film's_largest_move_Å": 0.6, "lesser_sites_passed": 4}, {"top_eV": 3.26, "neighbours_at_the_top_Å": "O 1.87, O 1.90, O 1.98, O 2.10, O 2.62", "next_site_eV": 0.7, "neighbours_there_Å": "O 1.97, O 2.04, O 2.05, O 2.10, O 2.12, O 2.15", "guest_moves_Å": 4.3, "film's_largest_move_Å": 0.7, "lesser_sites_passed": 4}, {"top_eV": 2.5, "neighbours_at_the_top_Å": "O 1.93, O 1.96, O 1.97, O 2.09, O 2.55", "next_site_eV": 1.3, "neighbours_there_Å": "O 1.96, O 2.00, O 2.03, O 2.04, O 2.06, O 2.20", "guest_moves_Å": 1.5, "film's_largest_move_Å": 1.0}, {"top_eV": 3.26, "neighbours_at_the_top_Å": "O 1.96, O 2.05, O 2.06, O 2.06, O 2.12, O 2.41", "next_site_eV": 2.55, "neighbours_there_Å": "O 2.01, O 2.01, O 2.07, O 2.07, O 2.12, O 2.13", "guest_moves_Å": 2.5, "film's_largest_move_Å": 0.8, "lesser_sites_passed": 4}], "film's_bonds_changed_at_the_end": {"broken": {"Nb–O": 1}, "made": {"Nb–O": 2}}, "lasting_change_in_the_film_eV": 0.0}}, "cell 2": {"search": "10 paths that a learned potential proposed, 515 pulls and 37 bands met 455 sites and 88 converged saddles, in 32,066 force calls, of which the last 6,161 gained little or nothing.", "r²SCAN": {"lowest_site": {"film's_bonds_changed": {"broken": {"Nb–O": 17}, "made": {"Nb–O": 15}}, "neighbours_Å": "O 2.03, O 2.06, O 2.08, O 2.10, O 2.11, O 2.12", "guest's_Bader_charge_e": 1.52, "cell's_moment_μB": 0, "highest_filled_level": {"over_the_film's_valence_edge_eV": 1.2, "share_on_the_guest": 0.59}, "film's_strain_energy_eV": 3.12, "atoms_within_3.6_Å_of_the_guest_xyz": "O -1.00 -0.34 1.74; O 0.74 1.04 -1.62; O -0.33 1.85 0.88; O 1.43 -0.36 1.49; O -1.52 0.06 -1.46; O 0.40 -1.78 -1.08; Nb 0.71 2.93 -0.49; O -1.71 -2.51 0.45; Nb -1.46 -2.18 -1.59; O 2.38 2.11 0.52; Nb 0.19 -0.90 3.14; Nb -0.70 1.43 -2.90; O 2.96 -0.94 -1.24; Nb -1.29 1.67 2.65"}, "highest_top": {"distance_from_the_lowest_site_Å": 8.7, "film's_bonds_changed_since_then": {"broken": {"Nb–O": 5}, "made": {"Nb–O": 7}}, "neighbours_Å": "O 1.94, O 1.99, O 2.02, O 2.10, O 2.12, O 2.57", "guest's_Bader_charge_e": 1.5, "cell's_moment_μB": 0, "highest_filled_level": {"over_the_film's_valence_edge_eV": 1.28, "share_on_the_guest": 0.56}, "lowest_empty_level": {"over_the_film's_valence_edge_eV": 2.59, "share_on_the_guest": 0.38}, "film's_strain_energy_eV": 4.43, "atoms_within_3.6_Å_of_the_guest_xyz": "O -0.63 -1.74 -0.57; O 1.02 1.36 -1.02; O -1.35 0.63 -1.37; O 1.22 -1.28 1.13; O -1.25 -0.49 1.64; O 1.18 -0.91 -2.09; Nb -0.53 -2.37 1.36; Nb -0.65 2.47 -1.64; Nb -1.86 -1.39 -2.12; O 2.05 1.05 2.56; O -1.44 3.14 -0.05; Nb 2.79 -0.69 2.06; O -1.65 2.06 2.42; O -3.24 -1.28 -0.86"}, "hops": [{"top_eV": 1.35, "neighbours_at_the_top_Å": "O 1.94, O 1.97, O 1.99, O 2.05, O 2.07", "next_site_eV": 0.17, "neighbours_there_Å": "O 1.95, O 1.95, O 2.02, O 2.04, O 2.08, O 2.16", "guest_moves_Å": 0.6, "film's_largest_move_Å": 1.3, "lesser_sites_passed": 1}, {"top_eV": 2.47, "top_is": "the highest point of a pull or a band, as no saddle converged", "neighbours_at_the_top_Å": "O 1.94, O 1.96, O 2.00, O 2.08, O 2.11, O 2.53", "next_site_eV": 0.77, "neighbours_there_Å": "O 1.95, O 2.02, O 2.06, O 2.09, O 2.10, O 2.12", "guest_moves_Å": 2.3, "film's_largest_move_Å": 1.3, "lesser_sites_passed": 3}, {"top_eV": 1.75, "neighbours_at_the_top_Å": "O 1.91, O 1.94, O 1.98, O 2.03", "next_site_eV": 0.73, "neighbours_there_Å": "O 1.94, O 2.01, O 2.02, O 2.06, O 2.12, O 2.19", "guest_moves_Å": 1.8, "film's_largest_move_Å": 1.5, "lesser_sites_passed": 2}, {"top_eV": 2.01, "top_is": "the highest point of a pull or a band, as no saddle converged", "neighbours_at_the_top_Å": "O 1.84, O 1.86, O 2.01, O 2.06", "next_site_eV": 0.78, "neighbours_there_Å": "O 1.94, O 1.95, O 2.03, O 2.05, O 2.12", "guest_moves_Å": 2.3, "film's_largest_move_Å": 0.9, "lesser_sites_passed": 2}, {"top_eV": 2.25, "neighbours_at_the_top_Å": "O 1.92, O 1.93, O 1.95, O 2.00", "next_site_eV": 0.6, "neighbours_there_Å": "O 1.97, O 1.99, O 2.00, O 2.07, O 2.13, O 2.16", "guest_moves_Å": 2.8, "film's_largest_move_Å": 1.3, "lesser_sites_passed": 6}, {"top_is": "the highest point of a pull or a band, as no saddle converged", "neighbours_at_the_top_Å": "O 1.94, O 1.99, O 2.02, O 2.10, O 2.12, O 2.57", "next_site_eV": 2.4, "neighbours_there_Å": "O 1.96, O 1.96, O 2.01, O 2.04, O 2.16", "guest_moves_Å": 4.8, "film's_largest_move_Å": 2.1, "lesser_sites_passed": 12}], "film's_bonds_changed_at_the_end": {"broken": {"Nb–O": 7}, "made": {"Nb–O": 8}}, "lasting_change_in_the_film_eV": 2.36}}}, "doubts": ["Some of these results are doubtful; see the notes after them."], "notes_on_the_results": {"doubts": ["The highest top in cell 2 is the highest point of a pull or a band, as no saddle converged, so it's rough, and more often too high than too low.", "In cell 2 the guest leaves the film damaged, so a lower way probably exists, which may be a collective one."]}, "run_times": ["further relaxations at one charge, in r²SCAN at the searches' cutoff, in our DFT code, 2 runs (106 atoms): 130 to 132 s each on one H100.", "a stretch of the search for hops, in r²SCAN at the searches' cutoff, in our DFT code, 6 runs (106 atoms): 527 to 1,544 s each on one H100.", "searches for saddles and their ends with a learned potential, and not DFT, 4 runs (106 atoms): 463 to 545 s each on one shared H100.", "bands that could complete a lower chain, in r²SCAN at the searches' cutoff, in our DFT code, 3 runs (106 atoms): 70 to 84 s each on one H100.", "single points in r²SCAN, with the search for lower states, in our DFT code, 7 runs (105 to 106 atoms): 205 to 1,967 s each on 8 vCPUs (AMD EPYC 9755).", "single points in r²SCAN, then r²SCAN+rVV10, then PBEsol, with the search for lower states, in our DFT code, 5 runs (106 atoms): 254 to 1,118 s each on 8 vCPUs (AMD EPYC 9755).", "single points in HSE06, then DD-PBE0, with the search for lower states, in our DFT code, 5 runs (106 atoms): 37 to 63 s each on one H100.", "relaxations of the film with the guest taken out, in r²SCAN at the searches' cutoff, in our DFT code, 2 runs (105 atoms): 298 to 329 s each on 4 vCPUs (AMD EPYC 9755).", "saddles from proposed paths, in r²SCAN at the searches' cutoff, in our DFT code (106 atoms): 279 s on one H100."]}